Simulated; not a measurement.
{"formula": "Zr5ZnGe3", "space_group": "P6_3/mcm", "property": "relaxed structure and formation energy", "method": {"name": "r²SCAN", "program": "dft", "known_error": "On alloys and other crystals with few anions or none in our tests, it missed measured formation enthalpies by 0.05 eV per atom and volumes by 1.5% on average. Its competing phases and elements may have used any of our builds. Put on one zero, their energies agreed within 0.13 meV per atom in nine of ten, but about one magnetic run in fifty ended in another state."}, "notes": ["A learned potential took the relaxation's first steps, and DFT finished it. No distortion of lower symmetry was looked for, except any that an order of spins or orbitals brings, so the crystal may be unstable against one.", "The hull is built from a list of measured and predicted phases of these elements, in the same method. Most of those were relaxed by a learned potential and then loosely by DFT, which in a few left the potential's cell as it was.", "In our tests the cohesive energies of 22 transition metals missed by 0.4 eV per atom on average, and a compound carries its elements' errors in proportion.", "The states at the Fermi level are averaged over about 0.1 eV.", "A label such as Zr1 counts that element's sites, in the structure's order.", "The formation energy is relative to ω-Zr (lower in r²SCAN than its usual form), hcp Zn and diamond Ge.", "Our list of phases has no other structure of this formula, so none was compared."], "values": {"formation_energy_eV_per_atom": -0.764, "energy_above_hull_meV_per_atom": 44, "cohesive_energy_eV_per_atom": 5.38, "band_gap_eV": 0.0, "states_at_fermi_level_per_eV_per_atom": 0.64, "unenhanced_sommerfeld_coefficient_mJ_per_K2_per_mol_of_atoms": 1.5, "density_g_per_cm3": 7.24, "volume_Å3_per_atom": 18.85, "magnetic_order": "none", "dimensions_of_bonding": 3, "is_polar": false, "nearest_neighbours_Å": {"Zr–Zn": 2.7, "Zr–Ge": 2.82, "Zr–Zr": 2.85}, "neighbours": {"Zr1": "8 Zr (2 at 2.85 and 6 at 3.35 Å) and 6 Ge at 2.96 Å", "Zr2": "2 Zn at 2.70 Å, 5 Ge (2 at 2.82, 1 at 2.85 and 2 at 2.98 Å) and 8 Zr (4 at 3.35 and 4 at 3.66 Å)", "Zn": "6 Zr at 2.70 Å and 2 Zn at 2.85 Å", "Ge": "9 Zr at 2.82 to 2.98 Å"}, "shortest_distances_of_other_pairs_Å": {"Zn–Ge": 3.46, "Ge–Ge": 3.47}, "lowest_mixture_of_other_formulas": [{"formula": "Zr3Ge2", "space_group": "P4/mbm", "share_of_atoms": 0.833, "formation_energy_eV_per_atom": -0.894, "structure_is_by_analogy": true}, {"formula": "ZrZn2", "space_group": "Fd-3m", "share_of_atoms": 0.167, "formation_energy_eV_per_atom": -0.374, "structure_is_from": "the Materials Project"}], "energy_above_that_mixture_meV_per_atom": 44}, "structure": {"cell": {"a": 8.291, "c": 5.7}, "sites": [["Zr", "4d", "1/3", "2/3", 0], ["Zr", "6g", 0.276, 0, 0.25], ["Zn", "2b", 0, 0, 0], ["Ge", "6g", 0.6197, 0, 0.25]], "relaxed_in": "r²SCAN", "before_relaxation": {"source": "a guess, made by putting other elements into another crystal's structure, and relaxing or resizing it with learned potentials", "space_group": "P6_3/mcm", "cell": {"a": 8.301, "c": 5.728}, "sites": [["Zr", "4d", "1/3", "2/3", 0], ["Zr", "6g", 0.2757, 0, 0.25], ["Zn", "2b", 0, 0, 0], ["Ge", "6g", 0.6175, 0, 0.25]]}}, "notes_on_the_results": {"notes": ["The relaxed crystal is itself among the listed phases, one built by analogy with a form of Zr₅ZnSn₃.", "No lower state came from starting with parallel or opposed spins. The first, coarse run had moments, which died in the relaxation."]}, "run_times": {"relaxation_and_ground_state": ["The learned potential PET-MAD, first guess at the structure, which DFT may not use (18 atoms): 15 s on 4 vCPUs (AMD EPYC).", "r²SCAN single point, 3 runs (18 atoms): from 26 s (150 k-points, light settings) to 30 s (324 k-points) on 4 vCPUs (Intel Xeon), summing to 84 s.", "r²SCAN single point, 8 runs (18 atoms, 150 k-points, spin-polarised, light settings): 7 to 24 s each on 16 vCPUs, summing to 1.7 min.", "r²SCAN relaxation, 2 runs (18 atoms, 175 k-points, spin-polarised, 5 steps): 40 to 45 s each on 16 vCPUs (Intel Xeon).", "r²SCAN single point with band energies (18 atoms, 175 k-points, bands at 78 k-points): 12 s on 16 vCPUs (AMD EPYC).", "Together these used 60 vCPU-minutes."]}}